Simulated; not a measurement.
{"film": "organosilicate glass (SiCOH) with one methyl group to each Si", "gas": "HCl", "method": "Plane-wave PAW DFT in VASP 6.6.1, at Γ, in fixed periodic cells with one neutral molecule or atom of the gas. The learned potential PET-MAD-S 1.6, with D3, proposed the sites and paths, and chose the optimiser's steps. Any structure here was then relaxed on r²SCAN+rVV10's own forces, with a cutoff of 400 eV and VASP's standard PAW datasets for most non-metals. Those settings also gave the vibrations, and leave multiple bonds such as N₂'s about 1% too long. Energies are single points at those structures, with more accurate datasets and a cutoff of 600 eV, in r²SCAN+rVV10, rev-vdW-DF2, PBE0-D3(BJ) and r²SCAN. The last lacks long-range dispersion, and any of them may prefer another site or path than the first's. Spin is assumed to be absent. Energies have no zero-point or thermal term, unless they say so.", "cells": "The film is modelled by 5 periodic cells, with no surface, which were chosen from 12 for a low energy and a wide gap. Each was built from chosen groups, with no dangling bond, by Wooten, Winer and Weaire's bond switching on our own rough springs, at a chosen 1.3 g/cm³, so its chemistry is assumed, and a deposited film has more defects. The learned potential PET-MAD-S 1.6 then relaxed each, with or without a brief anneal, and kept whichever of 70 or more local disturbances lowered it, and r²SCAN+rVV10 relaxed it to zero stress. This case tried 5 of them, with their atoms relaxed again in VASP.", "check_against_measurements": "This case has no verdict of its own. r²SCAN+rVV10's medians, with zero-point energy, were compared with measurements by marks that were set beforehand. For He, Ne, H₂, O₂, Ar and N₂ in plain, melt-quenched amorphous SiO₂ they're 0.07 eV from silica glass's heats of solution on average, and five bind too strongly. That passes the mark of 0.1 eV, but is 64% of their mean size, so it shows little more than that they're small. SiO₂ of ordinary density that was built by bond switching does the same.", "known_errors": "These are in r²SCAN+rVV10, with percentages of the values' mean size. A case's cells scatter by 0.12 eV (33%) on average, as a standard deviation, so a median of five is itself rough. In cells of 22 films, nearly all of light elements, eight k-points, relaxing at the final settings, or single points in a second code (our DFT code) each moved the value by at most 0.006 eV (under 2%) on average, as did eight copies of the cell with one molecule, in the learned potential. A harder search from another seed found a site more than 0.05 eV lower in 1 of 30 cells, by 0.38 eV (57% of that one).", "film_alone": {"atoms_in_a_cell": {"Si": 22, "C": 22, "O": 33, "H": 66}, "density_g_per_cm3": 1.49, "median_gap_at_Γ_eV": {"r²SCAN+rVV10": 5.89, "rev-vdW-DF2": 5.12, "PBE0-D3(BJ)": 7.6, "r²SCAN": 6.04}}, "definitions": "A cell's energy of solution is that of moving one molecule or atom from the vacuum to the lowest site found in that cell, and is negative where it binds. The gas has to stay whole, with no new covalent bond, though it may bind to a metal's ion, and H₂O, NH₃, HF and H₂ to any cation. The potential relaxed it from dozens of starts in each cell, and r²SCAN+rVV10 from the lowest few of those. A real film also has rare sites that cells so small lack, which could hold the first of a gas more tightly. The gas's vibrations are harmonic, with the film held. One whose force constant is negative or under 0.05 eV/Å² is listed as soft, and is raised to that wherever it's used. The film's strain energy is that of its atoms as they stand, with the gas taken away, minus the relaxed film's. Two of the film's atoms count as bonded up to 0.33 Å beyond their covalent radii's sum, but not a metal to a metal, Si or Ge, nor two cations that only share an edge. A bond is listed as broken or made only if their distance also changes by more than 0.5 Å.", "cells_with_a_value": 5, "free_gas_in_r²SCAN+rVV10": {"bonds_Å": [1.277], "wavenumbers_per_cm": [2950]}, "median_energy_of_solution_eV": {"r²SCAN+rVV10": -0.45, "rev-vdW-DF2": -0.39, "PBE0-D3(BJ)": -0.43, "r²SCAN": -0.22}, "methods_with_dispersion_agree": {"on_the_sign": true, "spread_eV": 0.06, "as_a_percent_of_r²SCAN+rVV10's": 13}, "r²SCAN+rVV10's_median_with_the_gas's_zero-point_energy_eV": -0.4, "by_cell": {"cell 1": {"energy_above_the_free_gas_eV": {"r²SCAN+rVV10": -0.48, "rev-vdW-DF2": -0.46, "PBE0-D3(BJ)": -0.46, "r²SCAN": -0.25}, "r²SCAN+rVV10": {"zero-point_energy_above_the_free_gas's_eV": 0.05, "gas's_wavenumbers_per_cm": [70, 90, 120, 440, 530, 2580], "gas's_bonds_Å": [1.305], "nearest_contacts_Å": "H···O 1.84, H···O 2.64, Cl···H 2.75, Cl···H 2.78, H···Si 2.80, Cl···H 2.81", "gas's_Bader_charge": -0.01, "from_its_centre_to_the_untouched_film's_nearest_atom_Å": 2.69, "film's_largest_move_Å": "H 0.27", "film's_strain_energy_eV": 0.05, "film's_bonds_changed": "none", "gas's_atoms_from_its_centre_Å": "Cl -0.03 0.01 0.01; H 1.07 -0.46 -0.49", "film's_atoms_within_4_Å_of_that_centre": "H -1.26 1.73 1.77; H -0.04 -1.87 2.06; H -2.66 0.56 -0.80; H -1.52 -2.10 -1.38; O 2.46 -1.23 -1.43; H -1.00 1.52 -2.71; H 0.66 0.74 3.16; O 2.78 1.34 -1.40; O 3.04 1.14 1.21; H -1.06 -3.33 -0.20; H 0.65 2.18 -2.72; C -1.88 -2.99 -0.85; O 1.65 -3.27 -0.03; O 1.77 3.22 0.13; Si 3.02 2.19 -0.03; C 0.40 -2.78 2.47; O -3.13 -1.58 1.30; C -0.39 2.40 -2.98; C -1.93 2.39 2.33; C -3.73 0.82 -0.87; Si 3.29 -0.01 -2.14; H 0.25 -2.75 -2.81; Si 2.29 -2.86 -1.46"}}, "cell 2": {"energy_above_the_free_gas_eV": {"r²SCAN+rVV10": -0.35, "rev-vdW-DF2": -0.33, "PBE0-D3(BJ)": -0.33, "r²SCAN": -0.12}, "r²SCAN+rVV10": {"zero-point_energy_above_the_free_gas's_eV": 0.06, "gas's_wavenumbers_per_cm": [50, 80, 110, 440, 570, 2600], "gas's_bonds_Å": [1.303], "nearest_contacts_Å": "H···O 1.88, H···H 2.60, H···Si 2.71, Cl···H 2.71, H···H 2.81, H···Si 2.82", "gas's_Bader_charge": -0.03, "from_its_centre_to_the_untouched_film's_nearest_atom_Å": 2.17, "film's_largest_move_Å": "H 0.78", "film's_strain_energy_eV": 0.11, "film's_bonds_changed": "none", "gas's_atoms_from_its_centre_Å": "Cl 0.00 -0.01 -0.03; H 0.15 0.41 1.19", "film's_atoms_within_4_Å_of_that_centre": "H -0.22 -1.45 -2.32; H 2.16 -1.23 1.41; H -0.73 2.80 -0.85; H -2.84 -0.98 -0.28; H 0.75 2.92 0.10; O 0.27 0.65 3.05; H 1.58 -2.59 -1.09; H 2.92 1.82 -0.08; C 0.14 3.42 -0.66; H -2.85 0.77 1.87; H 3.24 -0.93 -0.96; C 2.43 -1.03 2.45; C -1.02 -1.66 -3.04; H -2.30 -0.64 2.78; Si 0.94 -0.79 3.49; O -0.19 -1.92 3.24; H -1.29 -0.72 -3.52; C -3.44 -1.30 -1.13; C -2.57 0.42 2.87; H 0.73 3.46 -1.59; H 3.05 -0.13 2.47; Si -1.14 1.40 3.49"}}, "cell 3": {"energy_above_the_free_gas_eV": {"r²SCAN+rVV10": -0.49, "rev-vdW-DF2": -0.49, "PBE0-D3(BJ)": -0.48, "r²SCAN": -0.28}, "r²SCAN+rVV10": {"zero-point_energy_above_the_free_gas's_eV": 0.05, "gas's_wavenumbers_per_cm": [40, 60, 110, 470, 630, 2490], "gas's_bonds_Å": [1.311], "nearest_contacts_Å": "H···O 1.80, H···H 2.57, H···Si 2.72, H···H 2.84, H···Si 2.99, Cl···H 3.05", "gas's_Bader_charge": -0.03, "from_its_centre_to_the_untouched_film's_nearest_atom_Å": 2.7, "film's_largest_move_Å": "H 0.24", "film's_strain_energy_eV": 0.04, "film's_bonds_changed": "none", "gas's_atoms_from_its_centre_Å": "Cl 0.03 0.00 0.02; H -0.96 0.05 -0.84", "film's_atoms_within_4_Å_of_that_centre": "H -2.44 -1.12 0.90; H 2.13 -1.01 -1.94; O -2.20 0.34 -2.10; H 0.69 2.70 1.27; H -0.07 2.56 -1.83; H 1.98 -2.03 1.56; H -0.38 0.67 3.30; H 1.14 -3.25 0.59; H -0.21 -3.16 -1.53; H -3.28 1.57 0.53; H 3.44 0.84 1.11; Si -1.35 1.09 -3.32; O -0.18 0.08 -3.80; C -2.98 -1.77 1.60; C 2.08 -3.02 1.11; C -0.72 2.69 -2.70; H -2.36 -1.87 2.49; C 2.24 -1.25 -3.00"}}, "cell 4": {"energy_above_the_free_gas_eV": {"r²SCAN+rVV10": -0.42, "rev-vdW-DF2": -0.39, "PBE0-D3(BJ)": -0.4, "r²SCAN": -0.21}, "r²SCAN+rVV10": {"zero-point_energy_above_the_free_gas's_eV": 0.06, "gas's_wavenumbers_per_cm": [60, 60, 130, 450, 550, 2600], "gas's_bonds_Å": [1.303], "nearest_contacts_Å": "H···O 1.82, H···H 2.60, H···H 2.63, Cl···H 2.64, H···O 2.70, H···Si 2.79", "gas's_Bader_charge": -0.03, "from_its_centre_to_the_untouched_film's_nearest_atom_Å": 2.51, "film's_largest_move_Å": "H 0.39", "film's_strain_energy_eV": 0.04, "film's_bonds_changed": "none", "gas's_atoms_from_its_centre_Å": "Cl 0.03 -0.02 0.01; H -0.92 0.73 -0.48", "film's_atoms_within_4_Å_of_that_centre": "H 1.13 -2.38 -0.40; H -2.75 -0.35 1.08; O -2.36 1.45 -1.33; H 2.17 2.24 -0.44; H -0.38 2.06 2.41; H 2.51 -1.91 0.60; H -1.19 2.82 1.03; H -1.86 -2.27 -1.42; H 0.25 -1.43 3.01; C 1.89 -2.76 0.29; H 1.38 -1.59 -2.69; O -0.24 2.52 -2.39; C -1.27 2.62 2.11; H 1.04 3.44 0.21; H 1.36 -3.13 1.18; H -2.13 1.98 2.26; C 1.80 3.26 -0.57; C -3.70 0.15 0.88; H -0.11 -1.43 -3.62; Si -1.79 2.23 -2.66; H 3.70 -0.83 -1.12; Si -3.81 0.83 -0.83"}}, "cell 5": {"energy_above_the_free_gas_eV": {"r²SCAN+rVV10": -0.45, "rev-vdW-DF2": -0.38, "PBE0-D3(BJ)": -0.43, "r²SCAN": -0.22}, "r²SCAN+rVV10": {"zero-point_energy_above_the_free_gas's_eV": 0.06, "gas's_wavenumbers_per_cm": [60, 80, 130, 460, 630, 2500], "gas's_bonds_Å": [1.31], "nearest_contacts_Å": "H···O 1.78, H···H 2.76, H···H 2.77, H···Si 2.78, Cl···H 2.83, H···Si 2.85", "gas's_Bader_charge": -0.02, "from_its_centre_to_the_untouched_film's_nearest_atom_Å": 1.41, "film's_largest_move_Å": "H 3.13", "film's_strain_energy_eV": 0.08, "film's_bonds_changed": "none", "gas's_atoms_from_its_centre_Å": "Cl 0.01 0.03 0.00; H -0.52 -1.15 -0.17", "film's_atoms_within_4_Å_of_that_centre": "H 2.24 1.65 -0.64; H 2.79 -0.51 1.01; H 0.88 2.64 -1.16; O -1.24 -2.77 -0.26; H -2.59 -0.51 1.53; H -0.98 1.95 2.28; H 1.86 -2.52 -0.59; O -0.86 0.48 -3.24; C 1.97 2.55 -1.19; O 0.79 -0.32 3.40; H -1.81 -1.76 2.49; H 1.04 -2.64 -2.16; C -2.68 -1.56 1.86; O -3.11 0.21 -1.90; H -1.03 3.52 -0.14; C 1.35 -3.21 -1.27; C 3.23 -0.86 1.96; Si -2.76 -2.70 0.41; O 1.23 -2.74 2.47; Si 1.93 -1.44 3.12; C -0.51 2.20 3.24; Si -0.12 -3.96 -0.47"}}}, "run_times": ["r²SCAN+rVV10 relaxation and vibrations of the free gas, in VASP (2 atoms): 303 s on 16 vCPUs (Intel Xeon).", "single points in r²SCAN+rVV10, then rev-vdW-DF2, then r²SCAN, then PBE0-D3(BJ), in VASP, 16 runs (2 to 145 atoms): 176 to 1,801 s each on 16 vCPUs (AMD EPYC, Intel Xeon).", "r²SCAN+rVV10 relaxation of the film alone, in VASP, 12 runs (143 atoms): 229 to 1,011 s each on 16 vCPUs (AMD EPYC, Intel Xeon).", "the search for sites and paths with the learned potential PET-MAD-S 1.6, 5 runs (145 atoms): 6,562 to 10,829 s each on 16 vCPUs (AMD EPYC, Intel Xeon).", "r²SCAN+rVV10 relaxation of the gas at a site, in VASP, 20 runs (145 atoms): 191 to 662 s each on 16 vCPUs (AMD EPYC, Intel Xeon).", "r²SCAN+rVV10 search for the saddle at a top, in VASP, 56 runs (145 atoms): 288 to 2,602 s each on 16 vCPUs (AMD EPYC, Intel Xeon).", "r²SCAN+rVV10 relaxations from both sides of the highest top, in VASP, 5 runs (145 atoms): 726 to 1,737 s each on 16 vCPUs (AMD EPYC, Intel Xeon).", "single points in r²SCAN+rVV10, in VASP, 10 runs (143 atoms): 238 to 462 s each on 16 vCPUs (AMD EPYC, Intel Xeon).", "r²SCAN+rVV10 vibrations of the gas in the held film, in VASP, 10 runs (145 atoms): 478 to 1,125 s each on 16 vCPUs (AMD EPYC, Intel Xeon)."]}